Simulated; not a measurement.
{"formula": "Ba3VO6", "space_group": "Cmc2_1", "property": "lattice thermal conductivity", "of": {"temperature_K": 300}, "method": {"name": "harmonic phonons by finite displacements in r²SCAN", "program": "Our DFT code for the forces and phonopy 4.13 for the interpolation, with our own scripts for the force constants and sums", "known_error": "In our tests of r²SCAN, 11 of 136 crystals with a measured structure had an imaginary mode, and in 7 crystals whose lowest mode was at 20i to 73i cm⁻¹, VASP's lay within 9 cm⁻¹ of it."}, "notes": ["Its magnetic state has less symmetry than its space group, as has any distortion that comes with it, which can split modes, and where it makes two kinds of one named point, the softer is listed.", "Wavevectors q are in the reciprocal axes of the conventional cell. After ≡ comes the shortest equivalent one.", "The remaining notes are on the crystal's structure and ground state.", "Where the moments lie on non-metals, the gap in r²SCAN can be far narrower than a hybrid functional's.", "r²SCAN can choose the wrong magnetic order, or give one to a crystal that really has none."], "caution": "The crystal's structure or ground state is in some doubt; see the notes after the results.", "structure": {"cell": {"a": 10.477, "b": 13.16, "c": 5.738}, "sites": [["Ba", "4a", 0, 0.107, 0], ["Ba", "8b", 0.1944, 0.3898, 0.0291], ["V", "4a", 0, 0.3044, 0.5707], ["O", "4a", 0, 0.295, 0.2711], ["O", "4a", 0, 0.4274, 0.6685], ["O", "8b", 0.1314, 0.2468, 0.6913], ["O", "8b", 0.1617, 0.0075, 0.267]], "relaxed_in": "r²SCAN", "starting_structure": "a calculated one from the Alexandria database"}, "values": {"conductivity_W_per_m_K": null}, "ground_state": {"method": "r²SCAN", "program": "our DFT code", "energy_above_hull_meV_per_atom": 99, "magnetic_order": "ferromagnetic", "kind_of_order_is_decided_in_this_method": false}, "notes_on_the_results": {"notes": ["No conductivity was calculated, since the Boltzmann equation needs every phonon to be real.", "There are imaginary modes at 1 of the 6 wavevectors that were calculated. The lowest calculated mode is 15i cm⁻¹ at the zone-boundary point q = (1, 0, 0) ≡ (0, 1, 0). It has 84% of its kinetic energy on Ba and 11% on O. So the crystal would probably distort at 0 K, unless zero-point motion prevents it. Heat can make such a structure stable, which harmonic phonons can't show.", "The remaining notes are on the crystal's structure and ground state.", "The magnetic order is undecided, since the lowest states are too close to rank with confidence.", "A distortion to a lower symmetry strains the crystal by up to 0.4% and shifts atoms by up to 0.10 Å, which is averaged out in the structure that is given."]}, "run_times": {"this_property": ["Our DFT code, r²SCAN single point, 291 runs (spin-polarised): from 53 s (20 atoms, 128 k-points) to 5.0 min (40 atoms, 64 k-points) on 16 vCPUs (AMD EPYC), summing to 11 h.", "Our DFT code, PBEsol+U single point, 4 runs (spin-polarised): from 17 s (40 atoms, 12 k-points) to 53 s (40 atoms, 64 k-points) on 16 vCPUs (AMD EPYC), summing to 2.3 min.", "Our DFT code, PBEsol+U relaxation (40 atoms, 24 k-points, spin-polarised, 9 steps): 1.7 min on 16 vCPUs (AMD EPYC).", "Our DFT code, PBEsol+U single point with band energies, 3 runs (20 atoms, 120 k-points, spin-polarised): from 29 s (bands at 15 k-points) to 55 s (bands at 119 k-points) on 16 vCPUs (AMD EPYC), summing to 2.1 min.", "Our DFT code, PBEsol+U DFPT permittivity and Born charges with their ground state (20 atoms, 120 k-points, 480-point k-mesh for the field's response in a reduced basis, spin-polarised): 9.5 min on 32 vCPUs (AMD EPYC).", "phonopy, phonon spectrum and thermal properties from given force constants (20 atoms): 5 s on 4 vCPUs (AMD EPYC).", "phonopy, phonon density of states from given force constants (20 atoms): 3 s on 4 vCPUs (AMD EPYC).", "Together these used 176 vCPU-hours."]}}